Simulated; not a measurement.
{"formula": "HgZnTe2", "space_group": "P-4m2", "property": "point defect", "of": {"defect": "Zn on Hg's site"}, "method": {"name": "r²SCAN+rVV10 supercell at one k-point, searched from several starting structures in PBEsol, corrected for its size, and set against HSE06's band edges", "program": "VASP 6.6.1, with our DFT code for the band edges and the permittivity, and pydefect 0.10.1 for the correction"}, "notes": ["An electron that might trap itself beside it wasn't sought. Only the nearest neighbours are listed, so longer bonds may be left out.", "The remaining notes are on the crystal's structure and ground state.", "The ground state's two gaps alone don't show whether spin–orbit coupling has inverted the bands.", "Without spin–orbit coupling, a narrow gap in r²SCAN+rVV10 of a compound of Sb, Te, Hg or Tl can be too wide as well as too narrow.", "With spin–orbit coupling a gap in r²SCAN+rVV10 is usually too narrow, unless the bands are inverted, so it needn't be nearer the real one than the gap without."], "caution": "Some of these results are doubtful; see the notes after them.", "values": {"host_band_gap_eV": 0.97, "stable_charges": [0], "transition_levels": [], "formation_energy_with_fermi_level_at_valence_band_top_eV": {"0": 0.0}, "formation_energy_with_fermi_level_in_mid_gap_eV": 0.0, "growth_for_these_energies": {"favours_the_defect": "most", "chemical_potentials_from_elements_at_0_K_eV": {"Zn": -0.75, "Hg": 0.0}, "in_equilibrium_with": ["the phases into which the crystal would decompose, in its place", "solid HgTe from the Materials Project", "solid ZnTe from the Materials Project"]}}, "structure": {"cell": {"a": 4.439, "c": 6.341}, "sites": [["Hg", "1a", 0, 0, 0], ["Zn", "1c", 0.5, 0.5, 0.5], ["Te", "2g", 0, 0.5, 0.2717]], "relaxed_in": "r²SCAN+rVV10", "starting_structure": "a calculated one from the Materials Project"}, "ground_state": {"method": "r²SCAN+rVV10", "program": "our DFT code", "energy_above_hull_meV_per_atom": 11, "magnetic_order": "none"}, "notes_on_the_results": {"notes": ["Charges from +2 to −2 were calculated, in a supercell of 48 atoms whose images lie 11.8 Å apart. There, at one mean-value k-point, away from Γ, VASP relaxed 15 defect structures with PBEsol, and then, with r²SCAN+rVV10, the best at each charge that the defect held. A relaxation stops, often at its first step in the second functional, once it is predicted to gain under 4 meV more in the first or 8 meV in the second, and that gain is counted. One that runs out of steps may have up to 50 meV left. The size correction (after Kumagai and Oba) uses a static permittivity of 14.2 to 17.1 by axis. Across a direct gap of only 0.54 eV that permittivity may be too large, and so the correction too small.", "Aligned by the mean electrostatic potential, HSE06's valence-band top lies 0.22 eV below r²SCAN+rVV10's, and its conduction-band bottom 0.24 eV above r²SCAN+rVV10's, whose gap is 0.51 eV with the supercell's settings. These values leave out spin–orbit coupling, which narrows the ground state's gap by 0.25 eV. Unless it is said below, a deep level stays put while those edges move, so its depth changes by that edge's shift.", "The defect is neutral at every Fermi level, with no level in the gap.", "At a charge of 0, it has 4 Te at 2.66 Å, where Hg had 4 Te at 2.81 Å.", "These energies put the crystal 11 meV per atom above its competing phases of other formulas, which is within the functional's error, so it is taken as level with them, which narrows the chemical potentials' range or fixes them.", "With the Fermi level at the valence-band top, the formation energy is 1.20 eV at a charge of +2. By these runs that charge is never stable, and in a larger cell the defect may not keep it.", "The remaining notes are on the crystal's structure and ground state.", "Another structure of this formula, one built by analogy in space group I-42d, lies 8 meV per atom below the crystal."], "on_the_method": {"known_error": "This sort of defect wasn't checked systematically, but donors' levels deeper than 0.1 eV were 0.4 eV from measured ones on average, and anion vacancies' 0.6 eV; formation energies were 0.5 eV off for Schottky and Frenkel pairs, nearly all in halides, and a like calculation of neutral oxygen vacancies was 0.8 eV off."}}, "run_times": {"this_property": ["Our DFT code, r²SCAN single point, 2 runs (4 atoms): 7 s (72 k-points) and 8 s (294 k-points) on 4 vCPUs (AMD EPYC).", "Our DFT code, r²SCAN single point with band energies, 2 runs (4 atoms, 245 k-points): 7 s (bands at 3 k-points) and 15 s (bands at 100 k-points) on 4 vCPUs (AMD EPYC).", "Our DFT code, HSE06 single point (4 atoms, 108 k-points): 26 s on 16 vCPUs (Intel Xeon).", "Our DFT code, r²SCAN single point with band energies (4 atoms, 245 k-points, bands at 4 k-points): 8 s on 4 vCPUs (Intel Xeon).", "Our DFT code, r²SCAN DFPT Γ-point phonons, permittivity and Born charges with their ground state (4 atoms, 294 k-points, further k-points of its own for the field's response): 88 s on 16 vCPUs (Intel Xeon).", "pydefect, finite-size charge corrections, 13 runs: 3 to 4 s each on 4 vCPUs (Intel Xeon), summing to 46 s.", "Its runs, timed or not, include those on the perfect crystal, and any on an element, but not those behind its hull of competing phases."]}}